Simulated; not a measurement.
{"formula": "SI2O6", "space_group": "C2/c", "property": "one free layer's structure and bands, and the energy to peel it off the crystal", "method": {"name": "r²SCAN+rVV10, with HSE06 for the gap that is marked so", "program": "dft", "known_error": "In our tests its exfoliation energies lay within the wide scatter of measurements for three crystals and 35% under the one measurement for a fourth, the gaps of 11 monolayers were on average a fifth narrower than tunnelling spectra give on a substrate (which itself narrows them), and the ionisation energies of three dichalcogenides were within 0.15 eV of the usual values on a substrate, so that with the narrow gaps their affinities came out 0.4 to 0.6 eV too large, while wide-gap BN's ionisation energy was 1.5 eV too small. Those tests were all without HSE06."}, "notes": ["Here k is in the reciprocal vectors of the layer's cell.", "The layer's other figures leave out spin–orbit coupling.", "The shortest contact between the crystal's layers is O–O.", "The layer was relaxed with about 14 Å of vacuum between its images, keeping its symmetry, and wasn't tested for distortions or unstable vibrations. Its cell is converged to about 0.3% by its stress, with any steps made between relaxations in fixed cells.", "The space group and the ground state are the bulk crystal's, as are the sizes of the errors in the later notes, though their warnings about the method hold for the layer too.", "The remaining notes are on the crystal's structure and ground state.", "The gap in r²SCAN+rVV10 is typically 20 to 30% too narrow, by our tests."], "caution": "Some of these results are doubtful; see the notes after them.", "structure": {"free_layer": {"layer_group_in_its_standard_setting": "c222", "cell": {"a": 4.656, "b": 7.945, "gamma": 107.04}, "columns": ["element", "x", "y", "height_Å"], "atoms": [["S", 0.0, 0.0, 0.0], ["I", 0.3386, 0.6773, 0.0], ["I", 0.6614, 0.3227, 0.0], ["O", 0.1253, 0.8897, -0.894], ["O", 0.8747, 0.1103, -0.894], ["O", 0.0, 0.5, -0.877], ["O", 0.5, 0.5, 0.877], ["O", 0.2356, 0.1103, 0.894], ["O", 0.7644, 0.8897, 0.894]], "relaxed_in": "r²SCAN+rVV10"}, "bulk_crystal": {"cell": {"a": 15.198, "b": 4.681, "c": 9.826, "beta": 125.14}, "sites": [["S", "4e", 0, 0.1852, 0.25], ["I", "8f", 0.1635, 0.2898, 0.7531], ["O", "8f", 0.0215, 0.3615, 0.1471], ["O", "8f", 0.0947, 0.0025, 0.3686], ["O", "8f", 0.2159, 0.4902, 0.1417]], "relaxed_in": "r²SCAN+rVV10", "starting_structure": "a calculated one from the Materials Project"}}, "values": {"exfoliation_energy_meV_per_Å2": 18.0, "exfoliation_energy_meV_per_atom": 71, "layer_band_gap_eV": 2.54, "layer_gap_is_direct": false, "layer_least_direct_gap_eV": 2.66, "layer_valence_top_at": "a point near k = (0.15, −0.08)", "layer_conduction_bottom_at": "Γ", "layer_band_gap_hse06_eV": 3.4, "layer_band_gap_with_spin_orbit_eV": 2.33, "layer_ionisation_energy_eV": 7.62, "layer_electron_affinity_eV": 5.09, "layer_magnetic_order": "none", "layer_thickness_between_outermost_nuclei_Å": 1.79, "layer_strain_when_freed_percent": {"least": -0.5, "greatest": 0.0}, "layer_spacing_in_the_crystal_Å": 4.02, "shortest_contact_between_layers_Å": 2.88}, "ground_state": {"method": "r²SCAN+rVV10", "program": "dft", "energy_above_hull_meV_per_atom": 0, "magnetic_order": "none"}, "notes_on_the_results": {"notes": ["Where the edges lie is less sure than the gap, since other valleys may come close.", "In HSE06, by the DFT code, at the same positions and without spin–orbit coupling, the layer's gap is 3.40 eV, indirect by 0.12 eV. The crystal's gap in HSE06 is 3.08 eV.", "In the DFT code's r²SCAN+rVV10, the layer's gap is 2.33 eV with spin–orbit coupling and 2.54 eV without."]}, "run_times": {"this_property": ["r²SCAN+rVV10 single point, 4 runs: from 12 s (9 atoms, 15 k-points, cell with vacuum) to 24 s (18 atoms, 60 k-points) on 4 vCPUs (AMD EPYC), summing to 71 s.", "r²SCAN+rVV10 single point, 11 runs (18 atoms, 60 k-points): 6 to 8 s each on 16 vCPUs (AMD EPYC), summing to 79 s.", "r²SCAN+rVV10 relaxation in a fixed cell (9 atoms, 15 k-points, cell with vacuum, 11 steps): 33 s on 4 vCPUs (AMD EPYC).", "r²SCAN+rVV10 relaxation in a fixed cell, 4 runs (9 atoms, 15 k-points, cell with vacuum): from 8 s (5 steps) to 14 s (9 steps) on 16 vCPUs (AMD EPYC), summing to 44 s.", "r²SCAN+rVV10 single point with band energies, 2 runs (9 atoms, 15 k-points, bands at 29 k-points, cell with vacuum): 9 to 12 s each on 16 vCPUs (AMD EPYC).", "r²SCAN+rVV10 single point with band energies, 4 runs (9 atoms, 15 k-points, cell with vacuum): from 23 s (bands at 25 k-points) to 29 s (bands at 10 k-points) on 4 vCPUs (AMD EPYC), summing to 1.7 min.", "HSE06 single point with band energies (9 atoms, 24 k-points, bands at 3 k-points, cell with vacuum): 27 s on 32 vCPUs (AMD EPYC).", "HSE06 single point with band energies (18 atoms, 45 k-points, bands at 5 k-points): 34 s on 16 vCPUs (AMD EPYC).", "r²SCAN+rVV10+SOC single point with band energies, 2 runs (9 atoms, 12 k-points): 16 s (bands at 11 k-points) and 21 s (with a search for the band edges over many further k-points) on 16 vCPUs (AMD EPYC).", "Together these used 86 vCPU-minutes."]}}